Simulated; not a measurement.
{"formula": "Ba2ScBi2", "space_group": "Ibam", "property": "orbital make-up of the electronic states", "method": {"name": "r²SCAN+rVV10, with Löwdin's projections of the states", "program": "our DFT code", "known_error": "In our tests on 61 crystals, our DFT code and VASP agreed within 0.05 eV on a centre and 1 point on a share nine times in ten, but another choice of orbitals often changes a share by 10 to 60% of itself, and typically moves a centre by 0.1 eV, or by 0.3 for an early metal's d and 0.7 for a metal's p."}, "notes": ["Our DFT code projects the states on free atoms' orbitals, made orthogonal by Löwdin's method, and our own script averages over energy, so counts and shares are approximate.", "A shell's centre is the mean energy of the middle 80% of its filled states, over all its element's atoms, and its marks are the means around their 10% and 90% points. Its count includes its share of the bonds, so a formally empty shell has one too.", "Energies are from the Fermi level, and states are counted down to −17 eV. A shell may have gaps between its marks, so its centre is a mean and needn't be a level. Weight in a distant band can pull a mark far out, and the centre too.", "Densities of states are of both spins, and are converged to about 5%, except beside narrow peaks and in dips. Those at the Fermi level are averaged over about 0.1 eV, so beside a steep edge they take in its tail.", "The rest of the states lies in shells that aren't named, such as most elements' outer s, or in no orbital, as between the atoms. Most metals' empty p shells aren't projected on, so their neighbours' counts and shares take in part of that weight.", "The empty d shell of Ba is projected on for the shares, and not for the counts.", "The d shells of Ba and Sc are wide enough to take in part of the neighbours' states, so their weight in the filled states and at the Fermi level can be too high.", "These states are calculated without spin–orbit coupling, which would split Ba 5p and Bi 6p.", "The remaining notes are on the crystal's structure and ground state.", "r²SCAN+rVV10 can give a metal moments that are too large, or that the real one lacks, and can choose the wrong order."], "caution": "The crystal's structure or ground state is in some doubt; see the notes after the results.", "values": {"filled_shells": {"Ba 5p": {"electrons_per_atom": 6.0, "centre_eV": -14.72, "lower_mark_eV": -14.9, "upper_mark_eV": -14.6}, "Sc 3d": {"electrons_per_atom": 1.9, "centre_eV": -1.65, "lower_mark_eV": null, "upper_mark_eV": -0.2}, "Bi 6s": {"electrons_per_atom": 1.8, "centre_eV": -10.91, "lower_mark_eV": -11.2, "upper_mark_eV": -10.8}, "Bi 6p": {"electrons_per_atom": 4.6, "centre_eV": -2.39, "lower_mark_eV": -3.4, "upper_mark_eV": -1.8}}, "states_at_the_fermi_level_per_eV_per_atom": 0.26, "mean_states_per_eV_per_atom_in_ranges_from_the_fermi_level": {"−1.5 to 0 eV": 0.17, "−0.3 to 0 eV": 0.34, "0 to 0.3 eV": 0.38, "0 to 1.5 eV": 1.05}, "shares_at_the_fermi_level_percent": {"Sc 3d": 53, "Ba 5d": 36, "Bi 6p": 3, "the rest": 7}, "states_at_the_fermi_level_per_eV_per_atom_of_its_element": {"Ba 5d": 0.23, "Sc 3d": 0.68, "Bi 6s": 0.003, "Bi 6p": 0.018}}, "structure": {"cell": {"a": 7.707, "b": 14.613, "c": 7.085}, "sites": [["Ba", "8j", 0.1814, 0.3553, 0], ["Sc", "4a", 0, 0, 0.25], ["Bi", "8j", 0.2203, 0.1131, 0]], "relaxed_in": "r²SCAN+rVV10", "starting_structure": "a calculated one from the Alexandria database"}, "ground_state": {"method": "r²SCAN+rVV10", "program": "our DFT code", "energy_above_hull_meV_per_atom": 38, "magnetic_order": "antiferromagnetic", "kind_of_order_is_decided_in_this_method": false}, "notes_on_the_results": {"notes": ["Part of Sc 3d lies far down, among the s bands, which pull its lower mark down to −5.1 eV, so that isn't given as a value.", "Within 1.5 eV of the Fermi level the density of states, per eV and atom and averaged over about 0.1 eV, is highest (1.58) at +0.95 eV. Unaveraged, it is under 0.002, as in a gap or a very light band, from about −1.03 to −0.48 eV.", "The remaining notes are on the crystal's structure and ground state.", "The magnetic order is undecided, since the lowest states are too close to rank with confidence."]}, "run_times": {"this_property": ["Our DFT code, r²SCAN+rVV10 single point with density of states, 2 runs (20 atoms, 75 k-points, 450-point k-mesh for the density of states, spin-polarised): 2.1 to 2.8 min each on 16 vCPUs (AMD EPYC).", "Of these, the runs added for the analysis of the shells (methods run: r²SCAN+rVV10) used 34 vCPU-minutes.", "Of these, the runs added for the analysis of the Fermi level (methods run: r²SCAN+rVV10) used 45 vCPU-minutes.", "A calculation may also rest on runs that weren't added for it."]}}